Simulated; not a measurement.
{"formula": "NiMnVS4", "space_group": "Imma", "property": "plasma frequency and Fermi velocity", "method": {"name": "r²SCAN", "program": "The DFT code and BoltzTraP2 26.3.1", "known_error": "In our tests on 28 metals, its plasma frequencies missed the measured ones by 13% in the median and were mostly too high, most of all in the magnets Fe and FeSn, at 1.7 and 2.6 times the measured."}, "notes": ["BoltzTraP2 interpolated the bands from 2744 irreducible k-points. The sums over the Fermi surface are at 300 K, without spin–orbit coupling. The plasma frequency is Drude's, unscreened. All electrons are taken to have one mean free path λ, which isn't calculated. Correlations that make electrons heavier are left out.", "These are the figures of the magnetic order that is given, and can change much with that order.", "The remaining notes are on the crystal's structure and ground state.", "Without a U, r²SCAN can turn an insulating sulfide or selenide with moments into a metal, as r²SCAN did GaV₄S₈ in our tests, though most such metals had no gap in HSE06 either.", "r²SCAN can give a metal moments that are too large, or that the real one lacks, and can choose the wrong order."], "caution": "Some of these results are doubtful; see the notes after them.", "values": {"plasma_frequency_eV": 1.23, "rms_fermi_velocity_1e5_m_per_s": 1.96, "resistivity_times_mean_free_path_1e-16_ohm_m2": 69.1, "lowest_plasma_frequency_eV": 1.03, "highest_plasma_frequency_eV": 1.33, "resistivity_times_mean_free_path_along_best_axis_1e-16_ohm_m2": 59.5, "resistivity_times_mean_free_path_along_worst_axis_1e-16_ohm_m2": 92.2, "spin_polarisation_of_current_percent": 84}, "structure": {"cell": {"a": 6.773, "b": 7.013, "c": 9.896}, "sites": [["Ni", "4e", 0, 0.25, 0.6274], ["Mn", "4a", 0, 0, 0], ["V", "4c", 0.25, 0.25, 0.25], ["S", "8h", 0, 0.0081, 0.2447], ["S", "8i", 0.2444, 0.25, 0.0068]], "relaxed_in": "r²SCAN", "starting_structure": "a calculated one from the Alexandria database"}, "ground_state": {"method": "r²SCAN", "program": "dft", "energy_above_hull_meV_per_atom": 0, "magnetic_order": "ferrimagnetic"}, "notes_on_the_results": {"notes": ["The plasma frequency is 1.33 eV along b, 1.32 along a and 1.03 along c, with a root mean square of 1.23.", "The resistivity times λ is 59.5 × 10⁻¹⁶ Ω m² along a, 63.3 along b and 92.2 along c, with a harmonic mean of 69.1.", "The mean plasma frequency is 1.18 eV for the majority spin and 0.35 eV for the minority spin, which add in squares. In these sums the two spins have 0.24 and 0.01 states per eV and atom, with root-mean-square velocities of 1.92 and 2.60 × 10⁵ m/s. With one relaxation time, the current's spin polarisation is 84%, in favour of the majority spin.", "In this method it has few carriers, whose number rests on a slight overlap of the bands, so these figures are only rough."]}, "run_times": {"this_property": ["r²SCAN single point with band energies, 16 runs (14 atoms, 384 k-points, spin-polarised): from 18 s (bands at 58 k-points) to 61 s (bands at 320 k-points) on 16 vCPUs, summing to 12 min.", "BoltzTraP2, band interpolation and Boltzmann transport, 5 runs (14 atoms): from 5 s (12 bands, 58 irreducible k-points) to 56 s (13 bands, 2,744 irreducible k-points) on 4 vCPUs (AMD EPYC), summing to 87 s.", "Together these used 3.4 vCPU-hours."]}}